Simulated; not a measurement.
{"formula": "CaCu3Fe4O12", "space_group": "Im-3", "property": "magnetic ground state among collinear orders", "method": {"name": "r²SCAN+U (U = 3 eV on Cu and 2.5 eV on Fe)", "program": "dft", "known_error": "On oxides and halides with a U in our tests, it told rightly whether a magnet has a net moment or is an antiferromagnet in 158 of 184, missed measured ordered moments by 0.3 μB on average, and gave an order to 10 of 11 that really have none. Its competing phases and elements may have used any of our builds. Put on one zero, their energies agreed within 0.13 meV per atom in nine of ten, but about one magnetic run in fifty ended in another state."}, "notes": ["The moments are spins alone, and a site's is that within a sphere whose radius is about 0.4 of its atom's shortest bond.", "The polarisation is averaged over about 0.1 eV."], "caution": "Some of these results are doubtful; see the notes after them.", "structure": {"cell": {"a": 7.346}, "sites": [["Ca", "2a", 0, 0, 0], ["Cu", "6b", 0, 0.5, 0.5], ["Fe", "8c", 0.25, 0.25, 0.25], ["O", "24g", 0, 0.1695, 0.3121]], "relaxed_in": "r²SCAN+U (U = 3 eV on Cu and 2.5 eV on Fe)", "starting_structure": "a calculated one from the Materials Project"}, "values": {"magnetic_order": "ferrimagnetic", "kind_of_order_is_decided_in_this_method": true, "net_moment_μB_per_formula_unit": 9.0, "magnetisation_T": 0.53, "site_moments_μB": {"Cu": 0.09, "Fe": [3.79, -3.9], "O": [0.09, 0.0]}, "spin_polarisation_at_fermi_level_percent": 100, "whole_band_gap_of_the_insulating_spin_eV": 0.51, "list_of_orders": [{"order": "the ground state's order (spins opposed in half of the Fe–Fe pairs at 3.68 Å and half at 5.20 Å)", "energy_meV_per_magnetic_atom": -35}, {"order": "spins opposed in 2/3 of the Fe–Fe pairs at 3.68 Å and 2/3 at 5.20 Å", "energy_meV_per_magnetic_atom": -25}, {"order": "spins opposed in 1/3 of the Fe–Fe pairs at 3.68 Å and 2/3 at 5.20 Å", "energy_meV_per_magnetic_atom": -23}, {"order": "spins opposed in all of the Fe–Fe pairs at 3.68 Å and none at 5.20 Å", "energy_meV_per_magnetic_atom": -13.8}, {"order": "parallel spins", "energy_meV_per_magnetic_atom": 0}]}, "ground_state": {"method": "r²SCAN+U", "program": "dft", "energy_above_hull_meV_per_atom": 50}, "notes_on_the_results": {"notes": ["By their coarse meshes of k-points, the list's energies can be several meV off.", "Spins are opposed in half of the Fe–Fe pairs at 3.67 Å and in half at 5.19 Å.", "This is the lowest state found from 15 collinear starts. The list's distances and energies, per Fe, are from rougher runs with fewer k-points, on the structure relaxed from parallel spins. With the two compared states relaxed and with the full k-points, this state lies 38 meV per Fe below parallel spins. The list leaves out further states, from −8.7 up.", "In its magnetic order, a distortion strains the crystal by up to 0.3% and shifts atoms by up to 0.02 Å, which is averaged out in the structure that is given.", "The electrons with a U may settle in several states, and this is the lowest that a search found in this cell.", "It is a half-metal, with its gap in the minority spin.", "The crystal comes out as a metal with its U, which suits insulators: a U favours moments, and an order of charges or orbitals that would open a gap can be missed."]}}